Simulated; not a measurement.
{"formula": "ScOI", "space_group": "C2/m", "property": "orbital make-up of the electronic states", "method": {"name": "r²SCAN+rVV10, with Löwdin's projections of the states", "program": "our DFT code", "known_error": "In our tests on 61 crystals, our DFT code and VASP agreed within 0.05 eV on a centre and 1 point on a share nine times in ten, but another choice of orbitals often changes a share by 10 to 60% of itself, and typically moves a centre by 0.1 eV, or by 0.3 for an early metal's d and 0.7 for a metal's p."}, "notes": ["Our DFT code projects the states on free atoms' orbitals, made orthogonal by Löwdin's method, and our own script averages over energy, so counts and shares are approximate.", "A shell's centre is the mean energy of the middle 80% of its filled states, over all its element's atoms, and its marks are the means around their 10% and 90% points. Its count includes its share of the bonds, so a formally empty shell has one too.", "What a shell has below the lowest energy that is counted, as in the 2s bands of N, O and F, is left out, so its count can be short.", "Energies are from the valence-band top, and states are counted down to −12 eV. A shell may have gaps between its marks, so its centre is a mean and needn't be a level. Weight in a distant band can pull a mark far out, and the centre too.", "The shares of the highest filled and the lowest empty state are means over any states that are degenerate with them. Those within 0.3 eV can differ, since a flatter band nearby can outweigh that state.", "The rest of the states lies in shells that aren't named, such as most elements' outer s, or in no orbital, as between the atoms. Most metals' empty p shells aren't projected on, so their neighbours' counts and shares take in part of that weight.", "The d shell of Sc is wide enough to take in part of the neighbours' states, so its weight in the filled states can be too high.", "These states are calculated without spin–orbit coupling, which would split I 5p.", "The remaining notes are on the crystal's structure and ground state.", "The gap in r²SCAN+rVV10 is typically 20 to 30% too narrow, by our tests.", "With spin–orbit coupling a gap in r²SCAN+rVV10 is usually too narrow, so it needn't be nearer the real one than the gap without."], "caution": "The crystal's structure or ground state is in some doubt; see the notes after the results.", "structure": {"cell": {"a": 19.325, "b": 3.853, "c": 7.195, "beta": 93.51}, "sites": [["Sc", "4i", 0.1998, 0, 0.1174], ["Sc", "4i", 0.2012, 0, 0.616], ["O", "4i", 0.2553, 0, 0.372], ["O", "4i", 0.2555, 0, 0.8799], ["I", "4i", 0.0834, 0, 0.8436], ["I", "4i", 0.3978, 0, 0.6489]], "relaxed_in": "r²SCAN+rVV10", "starting_structure": "a calculated one from the Materials Project"}, "values": {"filled_shells": {"Sc 3d": {"electrons_per_atom": 1.3, "centre_eV": -4.03, "lower_mark_eV": -5.7, "upper_mark_eV": -1.5}, "O 2p": {"electrons_per_atom": 4.9, "centre_eV": -4.41, "lower_mark_eV": -5.7, "upper_mark_eV": -2.7}, "I 5p": {"electrons_per_atom": 5.3, "centre_eV": -1.99, "lower_mark_eV": -3.5, "upper_mark_eV": -0.9}}, "shares_within_0.3_eV_of_the_valence_band_top_percent": {"I 5p": 93, "Sc 3d": 5, "O 2p": 1, "the rest": 1}, "shares_within_0.3_eV_of_the_conduction_band_bottom_percent": {"Sc 3d": 91, "O 2p": 3, "I 5p": 2, "the rest": 4}, "shares_of_the_highest_filled_state_percent": {"I 5p": 93, "Sc 3d": 5, "O 2p": 2, "the rest": 1}, "shares_of_the_lowest_empty_state_percent": {"Sc 3d": 89, "O 2p": 3, "I 5p": 1, "the rest": 7}}, "ground_state": {"method": "r²SCAN+rVV10", "program": "our DFT code", "energy_above_hull_meV_per_atom": 0, "magnetic_order": "none"}, "notes_on_the_results": {"notes": ["The remaining notes are on the crystal's structure and ground state.", "Learned potentials relaxed some other structures of this formula and put them higher, and DFT didn't calculate them, so one may still be lower."]}, "run_times": {"this_property": ["Our DFT code, r²SCAN+rVV10 single point with density of states (12 atoms, 196 k-points, 1,800-point k-mesh for the density of states): 48 s on 16 vCPUs (AMD EPYC)."]}}